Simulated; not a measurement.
{"material": "amorphous SiO₂/largely crystalline HfO₂ with an oxide layer of 75% Tl and 25% Sc", "family": "dipole layers between amorphous silica and largely crystalline hafnia", "design": {"dopant": "Sc", "codopant": "Tl", "share": 75}, "added_cations_1e14_per_cm2": {"Sc": 1.81, "Tl": 5.44}, "method": "Learned potentials made this structure. NEP89 quenched the two films, and PET-MAD relaxed them, and then, with every mass set to 25 u, melted the middle of the stack at 5000 K, held it at 3200 K for 4.5 ps, cooled it to 1400 K in 9 ps and then to 100 K, and relaxed it. r²SCAN at 500 eV (PAW, Γ point, dipole correction) then relaxed it for up to 12 steps, towards 0.12 eV/Å. Atoms tagged 0 stayed where the potentials put them, and those tagged 2 moved as one body. The undoped stacks' and crystalline oxides' values were calculated beforehand in the DFT code, with the same PAW files. A threshold shift is the vacuum step of a blank, which is the same stack with a layer of HfO₂, less this stack's.", "check_against_measurements": "This method missed its check: for six elements, differences between mean shifts were 0.32 V off, where 0.25 was allowed and predicting no change gives 0.44. That supports a large change's direction, and not its size. The other quantities are unchecked. Measured with Sc alone, in other stacks: −0.05 V for a whole film of its oxide, with fixed charge taken out (Adachi et al., ECS Transactions 11(4), 157, 2007). No measured shift was compared for Tl.", "limits": "There is no silicon channel, gate metal or fixed charge, and the layer was put at the interface by hand. The potentials have no explicit long-range electrostatics. PET-MAD's energies favour large dipoles more than r²SCAN's do, so it probably exaggerates differences between layers. The slab's free faces can set its gap. The melt's height is fixed by an assumed volume for each oxide, which the added thickness mostly repeats.", "note": "This is one small glass. Its step scatters from glass to glass by 0.6 to 1.2 V, depending on the layer, so only the mean of many is a prediction. A state's shares are as the DFT code divides it among the atoms, and another division would give other shares.", "zero_of_the_shifts": "The blank only adds HfO₂ to HfO₂, which should shift nothing, yet its vacuum step lies 0.26 ± 0.05 V from that of the stack with no layer, for an unknown cause. So the zero of these shifts is unsure by about that much, and those from the blank were mostly more negative than the measured ones.", "threshold_shift_of_all_cells_V": {"mean": -1.043, "standard_error": 0.072, "cells": 125, "mean_from_the_stack_with_no_layer": -0.776}, "r2SCAN": {"vacuum_step_hafnia_less_silica_eV": -0.205, "slab_gap_eV": 3.105, "highest_filled_state_shares": {"O": 0.68, "Si": 0.01, "Hf": 0.02, "Tl": 0.28, "Sc": 0.01}, "lowest_empty_state_shares": {"O": 0.32, "Si": 0.08, "Hf": 0.0, "Tl": 0.59, "Sc": 0.0}, "threshold_shift_V": -1.024, "largest_force_left_eV_per_angstrom": 0.182, "dopants": {"Sc": {"effective_coordination_number": 5.24, "oxygen_bond_angstrom": 2.092, "share_of_its_oxygens_on_Si": 0.18, "share_of_its_oxygens_on_Hf": 0.82}, "Tl": {"effective_coordination_number": 2.82, "oxygen_bond_angstrom": 2.512, "share_of_its_oxygens_on_Si": 0.5, "share_of_its_oxygens_on_Hf": 0.69}}, "Si_O_Si_bridges": 44, "oxygens_on_one_Si": 8, "O_O_bonds": 0}, "structure_from_the_learned_potentials": {"cell_angstrom": [10.5, 10.5, 29.0], "elements": "O Si O O Si Si O O O O O Si O Si O Si O O Si O O O O Si Si O Si O Si O Si O O O Si Si O O Si O O O Si O Si O Si Si Si O O O Si Si O O O Si O O O O O O O Si O O O O O O O O O Hf Hf O O O O O O O O Hf O O O O O O O Hf O O O O O O Hf Hf O O O O Hf O Hf Hf O O O Hf Hf O O O O Hf O O O Hf O Hf O O O Hf Hf Hf O Hf O Hf O Hf Hf Hf Hf O O Hf O Tl O Tl O Sc Tl Tl O Sc O O Tl Tl", "tags": "10000011001001100010110110111100101010111001000100110000111000100000101021221112222212211222121221111221111112211112122111212222222222111122111111111111111111", "positions_angstrom": [[8.271, 9.739, 9.634], [5.124, 1.172, 6.229], [5.323, 3.706, 8.567], [8.865, 1.651, 5.932], [7.66, 2.62, 6.451], [10.136, 1.412, 6.902], [6.922, 1.402, 13.344], [3.517, 0.445, 10.409], [8.237, 4.099, 6.199], [4.528, 6.225, 8.573], [10.234, 9.441, 11.883], [8.641, 9.618, 8.059], [7.549, 8.554, 5.208], [3.185, 1.105, 11.853], [3.075, 2.715, 11.783], [0.167, 6.698, 8.593], [8.772, 8.165, 7.357], [3.753, 8.69, 9.034], [2.804, 9.927, 9.381], [9.89, 0.076, 7.781], [8.95, 3.564, 10.189], [5.894, 1.016, 16.256], [0.75, 8.021, 7.797], [0.649, 8.382, 11.03], [0.148, 0.542, 12.066], [2.434, 0.303, 8.093], [6.726, 9.991, 10.14], [1.121, 6.534, 14.379], [2.297, 3.921, 11.033], [3.384, 4.537, 10.008], [5.025, 7.752, 8.618], [9.002, 6.321, 5.389], [6.32, 1.136, 9.968], [10.246, 2.674, 7.931], [9.869, 1.334, 15.121], [6.013, 2.256, 8.764], [10.042, 1.134, 13.475], [3.163, 4.462, 7.17], [10.19, 2.715, 9.702], [1.82, 4.982, 12.156], [6.485, 9.826, 11.709], [3.552, 1.296, 5.849], [1.809, 5.321, 6.868], [1.753, 0.552, 12.34], [9.44, 5.14, 6.417], [1.423, 5.681, 8.421], [2.34, 0.419, 6.483], [2.008, 6.36, 13.036], [8.935, 7.883, 5.749], [7.305, 10.165, 7.335], [1.467, 9.333, 10.034], [3.508, 6.466, 13.679], [4.047, 4.688, 8.562], [1.264, 8.144, 6.248], [5.156, 1.198, 7.867], [0.493, 4.634, 6.147], [6.107, 8.49, 9.62], [5.957, 0.227, 12.993], [10.243, 1.346, 10.696], [9.471, 5.82, 7.895], [0.996, 1.225, 6.078], [10.416, 8.448, 5.344], [1.652, 7.556, 11.97], [2.024, 6.709, 6.001], [6.22, 2.295, 5.739], [6.49, 9.203, 6.286], [7.465, 2.416, 8.055], [5.609, 8.139, 7.142], [10.32, 7.257, 10.085], [2.268, 9.375, 5.961], [1.114, 3.397, 10.093], [5.518, 10.246, 5.552], [4.407, 4.962, 23.742], [8.115, 6.52, 17.996], [6.891, 10.211, 21.975], [8.366, 3.212, 23.362], [9.467, 6.677, 19.596], [5.601, 8.444, 20.168], [0.329, 4.961, 20.102], [1.642, 3.208, 21.976], [4.409, 8.46, 23.739], [6.888, 3.213, 21.979], [9.614, 3.22, 21.774], [4.41, 1.461, 23.739], [2.336, 4.933, 16.428], [5.776, 4.962, 22.269], [4.367, 10.214, 21.782], [5.358, 3.705, 17.902], [0.006, 1.502, 19.859], [1.642, 6.708, 21.978], [1.967, 1.456, 23.789], [9.661, 1.464, 23.728], [5.632, 6.647, 18.244], [0.528, 4.959, 22.261], [8.34, 8.352, 19.784], [7.221, 8.463, 23.79], [1.966, 4.956, 23.791], [2.858, 6.971, 17.984], [0.231, 10.012, 18.054], [7.862, 0.01, 18.386], [7.666, 1.382, 16.942], [0.531, 8.458, 22.259], [4.363, 6.714, 21.784], [3.04, 8.465, 20.023], [3.49, 8.613, 15.845], [2.703, 2.728, 18.46], [6.88, 8.333, 18.373], [8.296, 4.969, 19.986], [1.173, 1.414, 17.986], [0.532, 1.458, 22.258], [7.222, 1.461, 23.789], [4.39, 0.716, 12.828], [3.103, 5.017, 19.71], [5.198, 9.59, 15.985], [4.311, 3.28, 19.537], [1.967, 8.46, 23.79], [8.875, 2.59, 15.485], [6.89, 6.711, 21.98], [1.644, 10.209, 21.973], [6.848, 4.952, 18.552], [6.8, 8.489, 16.361], [5.137, 1.462, 20.058], [9.66, 4.964, 23.735], [1.681, 5.014, 18.275], [9.662, 8.46, 23.73], [8.367, 6.71, 23.363], [4.362, 3.217, 21.784], [9.614, 6.712, 21.774], [7.22, 4.961, 23.792], [3.112, 3.207, 23.368], [8.368, 10.21, 23.36], [5.779, 1.461, 22.268], [9.617, 10.212, 21.774], [3.114, 10.208, 23.365], [7.986, 3.044, 18.257], [9.539, 3.37, 19.607], [5.599, 4.938, 20.171], [4.182, 6.772, 19.627], [3.114, 6.708, 23.368], [5.78, 8.462, 22.267], [4.287, 10.124, 19.666], [5.855, 9.507, 14.063], [0.406, 6.728, 18.128], [1.613, 8.553, 18.587], [0.263, 3.436, 18.012], [3.971, 3.053, 15.774], [5.208, 9.567, 18.032], [9.824, 5.155, 15.723], [2.638, 0.012, 18.525], [2.773, 6.771, 15.651], [7.708, 5.418, 10.031], [7.839, 3.392, 13.14], [0.754, 1.441, 15.992], [9.436, 10.055, 19.614], [8.912, 0.167, 15.761], [0.346, 8.405, 20.14], [5.662, 7.246, 12.781], [8.582, 8.512, 14.696]]}, "structure_after_r2SCAN": {"cell_angstrom": [10.5, 10.5, 29.0], "elements": "O Si O O Si Si O O O O O Si O Si O Si O O Si O O O O Si Si O Si O Si O Si O O O Si Si O O Si O O O Si O Si O Si Si Si O O O Si Si O O O Si O O O O O O O Si O O O O O O O O O Hf Hf O O O O O O O O Hf O O O O O O O Hf O O O O O O Hf Hf O O O O Hf O Hf Hf O O O Hf Hf O O O O Hf O O O Hf O Hf O O O Hf Hf Hf O Hf O Hf O Hf Hf Hf Hf O O Hf O Tl O Tl O Sc Tl Tl O Sc O O Tl Tl", "tags": "10000011001001100010110110111100101010111001000100110000111000100000101021221112222212211222121221111221111112211112122111212222222222111122111111111111111111", "positions_angstrom": [[8.261, 9.733, 9.633], [5.124, 1.172, 6.229], [5.323, 3.706, 8.567], [8.865, 1.651, 5.932], [7.66, 2.62, 6.451], [10.136, 1.412, 6.902], [6.587, 1.014, 13.789], [3.466, 0.456, 10.396], [8.237, 4.099, 6.199], [4.528, 6.225, 8.573], [10.203, 9.344, 11.817], [8.641, 9.618, 8.059], [7.549, 8.554, 5.208], [3.088, 1.082, 11.842], [3.156, 2.704, 11.819], [0.167, 6.698, 8.593], [8.772, 8.165, 7.357], [3.753, 8.69, 9.034], [2.791, 9.916, 9.376], [9.89, 0.076, 7.781], [9.238, 3.736, 10.183], [5.405, 0.23, 16.151], [0.75, 8.021, 7.797], [0.659, 8.304, 11.023], [0.006, 0.465, 11.947], [2.434, 0.303, 8.093], [6.725, 9.996, 10.163], [0.843, 6.166, 14.204], [2.303, 3.781, 10.948], [3.381, 4.528, 10.004], [5.025, 7.752, 8.618], [9.002, 6.321, 5.389], [6.324, 1.149, 9.972], [10.246, 2.674, 7.931], [9.546, 0.79, 14.961], [6.013, 2.256, 8.764], [9.737, 0.938, 13.306], [3.163, 4.462, 7.17], [10.258, 2.666, 9.658], [1.526, 4.826, 11.891], [6.489, 9.861, 11.731], [3.552, 1.296, 5.849], [1.809, 5.321, 6.868], [1.592, 0.646, 12.254], [9.44, 5.14, 6.417], [1.423, 5.681, 8.421], [2.34, 0.419, 6.483], [1.788, 6.088, 12.908], [8.935, 7.883, 5.749], [7.305, 10.165, 7.335], [1.491, 9.266, 10.049], [3.27, 5.963, 13.569], [4.047, 4.688, 8.562], [1.264, 8.144, 6.248], [5.156, 1.198, 7.867], [0.493, 4.634, 6.147], [6.096, 8.515, 9.613], [5.711, -0.078, 13.077], [10.07, 1.274, 10.594], [9.471, 5.82, 7.895], [0.996, 1.225, 6.078], [10.416, 8.448, 5.344], [1.626, 7.432, 11.964], [2.024, 6.709, 6.001], [6.22, 2.295, 5.739], [6.49, 9.203, 6.286], [7.465, 2.416, 8.055], [5.609, 8.139, 7.142], [10.304, 7.222, 10.079], [2.268, 9.375, 5.961], [1.323, 3.006, 9.952], [5.518, 10.246, 5.552], [4.038, 4.112, 23.446], [7.774, 5.671, 17.667], [6.523, 9.361, 21.679], [7.998, 2.361, 23.065], [9.119, 5.855, 19.296], [5.258, 7.576, 19.871], [-0.026, 4.132, 19.805], [1.273, 2.358, 21.68], [4.04, 7.61, 23.443], [6.52, 2.362, 21.683], [9.245, 2.37, 21.478], [4.041, 0.611, 23.443], [1.812, 4.188, 16.107], [5.408, 4.112, 21.973], [3.998, 9.363, 21.486], [5.007, 2.884, 17.594], [-0.356, 0.662, 19.58], [1.273, 5.858, 21.682], [1.598, 0.606, 23.493], [9.293, 0.613, 23.432], [5.275, 5.796, 17.928], [0.159, 4.108, 21.965], [7.98, 7.528, 19.427], [6.852, 7.612, 23.494], [1.597, 4.106, 23.495], [2.524, 6.134, 17.711], [-0.1, 9.192, 17.751], [7.539, -0.768, 18.027], [7.246, 0.642, 16.657], [0.162, 7.607, 21.962], [3.994, 5.863, 21.487], [2.688, 7.623, 19.736], [3.005, 7.97, 15.735], [2.35, 1.954, 18.148], [6.52, 7.462, 18.032], [7.944, 4.16, 19.694], [0.823, 0.602, 17.753], [0.163, 0.607, 21.962], [6.853, 0.61, 23.493], [4.197, 0.517, 12.834], [2.767, 4.179, 19.416], [4.769, 8.846, 15.773], [3.977, 2.446, 19.239], [1.598, 7.609, 23.493], [8.575, 2.005, 15.448], [6.522, 5.861, 21.683], [1.275, 9.359, 21.677], [6.507, 4.112, 18.26], [6.387, 7.698, 16.002], [4.782, 0.623, 19.762], [9.291, 4.113, 23.439], [1.32, 4.137, 18.018], [9.293, 7.61, 23.434], [7.999, 5.859, 23.066], [3.993, 2.366, 21.488], [9.245, 5.862, 21.478], [6.851, 4.111, 23.496], [2.743, 2.357, 23.072], [7.999, 9.36, 23.063], [5.41, 0.61, 21.972], [9.248, 9.362, 21.478], [2.745, 9.357, 23.069], [7.588, 2.193, 18.051], [9.163, 2.538, 19.343], [5.254, 4.088, 19.869], [3.842, 5.936, 19.343], [2.745, 5.857, 23.072], [5.411, 7.612, 21.971], [3.943, 9.284, 19.399], [5.416, 9.0, 13.817], [0.059, 5.893, 17.83], [1.282, 7.745, 18.303], [-0.109, 2.59, 17.762], [3.56, 2.223, 15.54], [4.857, 8.694, 17.774], [9.623, 4.644, 15.513], [2.287, -0.772, 18.326], [2.449, 6.062, 15.532], [7.872, 5.457, 10.409], [7.646, 2.886, 13.188], [0.46, 0.712, 15.758], [9.073, 9.229, 19.299], [8.574, -0.455, 15.407], [-0.016, 7.572, 19.83], [5.063, 7.006, 12.3], [8.16, 7.933, 14.341]]}, "run_times": ["melt and quench of 2 cells with the learned potential PET-MAD, 64 runs (158 atoms): 2,250 to 5,019 s each on 4 vCPUs (AMD EPYC, Intel Xeon).", "r²SCAN relaxation, 125 runs (158 atoms): 89 to 966 s each on 16 vCPUs (AMD EPYC, Intel Xeon).", "HSE06 single point, 4 runs (158 atoms): 521 to 695 s each on 16 vCPUs (AMD EPYC, Intel Xeon)."]}